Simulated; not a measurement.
{"conductor": "Nb3Al (A15)", "space_group": "Pm-3n (223)", "shape": "a free-standing (100) film with both faces ending in Al and Nb", "atoms_in_the_bare_cut's_repeat": "Al7Nb20", "nominal_thickness_nm_at_r²SCAN's_lattice": 1.76, "series": ["The (100) films of Nb3Al (A15) with both faces ending in Al and Nb", "Conductors' bare films of about 1.8 nm in thickness"], "about": "The ballistic conductance counts the channels that are open along the current, with the atoms at rest. It's the most that this perfect periodic structure could pass, with ideal contacts, and isn't a resistivity: a real line conducts far less once it's longer than a mean free path, and roughness can scatter its surface's states most.", "method": "Plane-wave PAW DFT in VASP, in r²SCAN, PBEsol, RPBE and PBEsol+SOC, at 450 eV, with the datasets Al and Nb_pv, about 15 Å of vacuum and no dipole correction. The structure is r²SCAN's, and in PBEsol and RPBE it's scaled evenly to that method's own bulk volume, without being relaxed again. PBEsol+SOC adds spin–orbit coupling to PBEsol's converged potential, without further self-consistency. The self-consistent run, which gives the work function, has a Gaussian smearing of 0.06 eV, and k-points that span 60 Å or more. In its fixed potential we took the bands and their slopes at 162 k-points in r²SCAN. Our own script then continued each level linearly across its cell of that mesh, found the chemical potential at 300 K, and averaged the number of open channels over the electrons' energies. The bulk's values are calculated likewise, along the same direction. The nominal thickness is that of a layer that holds the conductor's atoms at the bulk's mean volume for an atom. The excess energy is at 0 K, over as much of the bulk crystal as its atoms make, with the rest as Al metal. That is a lower bound, as the conductor may form a richer compound before it can stand beside that element. 1 fΩ m² is 10⁻¹⁵ Ω m², and one quantum is 77.5 µS.", "structure_found_by": "It's a flat cut through the crystal. It keeps r²SCAN's bulk lattice along its plane, in the shortest repeat. PBEsol relaxed all its atoms, both as cut and from a shaken start with no symmetry. The shaken one ended 0.016 eV lower, and r²SCAN then relaxed that. Longer repeats and other packings weren't searched, so it needn't be the lowest form, and a real film might reconstruct or break up. r²SCAN's relaxation has 0.1 eV of smearing, and k-points that span 40 Å or more. With those it also tried a start with parallel moments and one with mixed signs. The cell is 0.006 eV lower with moments, so it was relaxed again with them, and the other methods start from those. Each method's final run also started from larger moments, whose state is taken, with no further relaxation, if it's over 3 meV lower. Another magnetic order may be lower still.", "tests": "Our sums gave free electrons' exact conductance within 1% in one, two and three dimensions, but they can miscount at a node or a small gap, usually upwards, unless the mesh there is very fine. Several metals' bulk conductances are within about 1% of those that a second code, our DFT code, gave by another method, and CoSi's and CuAl2's within 3%. A finer mesh moved most tested bulks' by at most about 1%. In seven films, of Cu, Ru, Mo, NiAl, MoP, CoSi and NbAs, a cutoff of 600 eV, 5 Å more vacuum, denser k-points or a finer mesh for the bands moved r²SCAN's conductance by at most 1.1%, its excess energy by 0.4% and its work function by 0.03 eV (0.7%). ", "lab_check": "The conductance hasn't been checked against measurements. The work functions missed our check, on 24 clean faces of ten elements, in films of 1.5 nm or more, against Derry, Kern and Worth's recommended values (as arXiv:1902.07811 quotes them). On average r²SCAN's were 0.28 eV (5.9%) off, PBEsol's 0.20 eV (4.2%) and RPBE's 0.41 eV (8.7%), mostly too low, where our mark was 5%. Their changes between faces were 38 to 43% off, against a mark of 35%, though about 89% had the right sign.", "doubts": ["Some of these results are doubtful; see the notes after them."], "results": {"r²SCAN": {"ballistic_conductance_along": {"[010]": {"in_quanta_of_2e2_over_h_per_nm_of_width": 9.57, "per_area_of_the_cross_section_per_fOhm_m2": 0.422, "the_bulk's_per_fOhm_m2": 0.964, "over_the_bulk's": 0.438, "quanta_with_the_chemical_potential_shifted_by_eV": {"-0.2": 9.76, "-0.1": 9.08, "+0.1": 9.6, "+0.2": 9.49}, "percent_in_the_up_spin": 50, "conductivity_over_the_bulk's_if_all_states_had_one_lifetime": 0.273}, "[001]": {"in_quanta_of_2e2_over_h_per_nm_of_width": 8.96, "per_area_of_the_cross_section_per_fOhm_m2": 0.395, "the_bulk's_per_fOhm_m2": 0.964, "over_the_bulk's": 0.41, "quanta_with_the_chemical_potential_shifted_by_eV": {"-0.2": 10.1, "-0.1": 9.06, "+0.1": 8.78, "+0.2": 9.07}, "percent_in_the_up_spin": 50, "conductivity_over_the_bulk's_if_all_states_had_one_lifetime": 0.246}}, "density_of_states_at_the_chemical_potential_per_eV_and_atom_of_the_conductor": 1.13, "the_bulk's_density_of_states": 1.75, "work_function_eV": 4.18, "excess_energy_eV_per_atom": 0.244, "excess_energy_per_nominal_surface_J_m2": 1.95, "moments_in_the_atoms'_spheres_muB": {"least": -0.14, "most": 0.14, "sum": 0.01}}, "PBEsol": {"lengths_scaled_by": 0.9917, "ballistic_conductance_along": {"[010]": {"in_quanta_of_2e2_over_h_per_nm_of_width": 10.6, "per_area_of_the_cross_section_per_fOhm_m2": 0.471, "the_bulk's_per_fOhm_m2": 0.967, "over_the_bulk's": 0.487, "quanta_with_the_chemical_potential_shifted_by_eV": {"-0.2": 10.4, "-0.1": 9.77, "+0.1": 10.7, "+0.2": 10.8}, "conductivity_over_the_bulk's_if_all_states_had_one_lifetime": 0.307}, "[001]": {"in_quanta_of_2e2_over_h_per_nm_of_width": 9.74, "per_area_of_the_cross_section_per_fOhm_m2": 0.433, "the_bulk's_per_fOhm_m2": 0.967, "over_the_bulk's": 0.448, "quanta_with_the_chemical_potential_shifted_by_eV": {"-0.2": 10.6, "-0.1": 9.97, "+0.1": 9.84, "+0.2": 10.7}, "conductivity_over_the_bulk's_if_all_states_had_one_lifetime": 0.28}}, "density_of_states_at_the_chemical_potential_per_eV_and_atom_of_the_conductor": 1.23, "the_bulk's_density_of_states": 1.7, "work_function_eV": 4.28, "excess_energy_eV_per_atom": 0.254, "excess_energy_per_nominal_surface_J_m2": 2.07, "moments_in_the_atoms'_spheres_muB": "none"}, "RPBE": {"lengths_scaled_by": 1.0073, "ballistic_conductance_along": {"[010]": {"in_quanta_of_2e2_over_h_per_nm_of_width": 10.0, "per_area_of_the_cross_section_per_fOhm_m2": 0.439, "the_bulk's_per_fOhm_m2": 0.961, "over_the_bulk's": 0.457, "quanta_with_the_chemical_potential_shifted_by_eV": {"-0.2": 10.5, "-0.1": 9.44, "+0.1": 9.71, "+0.2": 10.1}, "conductivity_over_the_bulk's_if_all_states_had_one_lifetime": 0.283}, "[001]": {"in_quanta_of_2e2_over_h_per_nm_of_width": 9.54, "per_area_of_the_cross_section_per_fOhm_m2": 0.418, "the_bulk's_per_fOhm_m2": 0.961, "over_the_bulk's": 0.435, "quanta_with_the_chemical_potential_shifted_by_eV": {"-0.2": 10.3, "-0.1": 9.91, "+0.1": 9.25, "+0.2": 10.2}, "conductivity_over_the_bulk's_if_all_states_had_one_lifetime": 0.265}}, "density_of_states_at_the_chemical_potential_per_eV_and_atom_of_the_conductor": 1.31, "the_bulk's_density_of_states": 1.91, "work_function_eV": 4.05, "excess_energy_eV_per_atom": 0.217, "excess_energy_per_nominal_surface_J_m2": 1.7, "moments_in_the_atoms'_spheres_muB": "none"}, "PBEsol+SOC": {"lengths_scaled_by": 0.9917, "ballistic_conductance_along": {"[010]": {"in_quanta_of_2e2_over_h_per_nm_of_width": 10.1, "per_area_of_the_cross_section_per_fOhm_m2": 0.451, "the_bulk's_per_fOhm_m2": 0.904, "over_the_bulk's": 0.499, "quanta_with_the_chemical_potential_shifted_by_eV": {"-0.2": 10.2, "-0.1": 9.54, "+0.1": 10.1, "+0.2": 10.0}, "conductivity_over_the_bulk's_if_all_states_had_one_lifetime": 0.307}, "[001]": {"in_quanta_of_2e2_over_h_per_nm_of_width": 9.19, "per_area_of_the_cross_section_per_fOhm_m2": 0.409, "the_bulk's_per_fOhm_m2": 0.904, "over_the_bulk's": 0.452, "quanta_with_the_chemical_potential_shifted_by_eV": {"-0.2": 10.3, "-0.1": 9.59, "+0.1": 9.15, "+0.2": 10.1}, "conductivity_over_the_bulk's_if_all_states_had_one_lifetime": 0.277}}, "density_of_states_at_the_chemical_potential_per_eV_and_atom_of_the_conductor": 1.23, "the_bulk's_density_of_states": 1.67}}, "agreement_on_the_conductance_per_area": {"[010]": {"range_across_methods_as_percent_of_their_mean": 11, "it_is": "below the bulk's in every method"}, "[001]": {"range_across_methods_as_percent_of_their_mean": 9, "it_is": "below the bulk's in every method"}}, "inside_the_film": {"about": "In r²SCAN. The shares of the conductance along [010] weigh each state by its projections on the atoms' spheres, which favour d orbitals.", "layers": 13, "spacings_of_the_top_layers_in_the_bulk_and_here_A": [[1.301, 1.059], [1.301, 1.414], [1.301, 1.308]], "percent_of_the_conductance_by_layer_from_the_top": [["AlNb2", 8.0], ["Nb", 4.7], ["AlNb2", 8.8], ["Nb", 5.7], ["AlNb2", 10.7], ["Nb", 5.8], ["AlNb2", 12.6], ["Nb", 5.8], ["AlNb2", 10.8], ["Nb", 5.7], ["AlNb2", 8.7], ["Nb", 4.7], ["AlNb2", 8.0]]}, "structure_in_r²SCAN": {"repeat_A": [[5.2049, 0.0, 0.0], [0.0, 5.2049, 0.0]], "currents'_directions": {"[010]": [1.0, 0.0, 0.0], "[001]": [0.0, 1.0, 0.0]}, "atoms_A": [["Nb", 2.65, 3.874, 7.675], ["Nb", 2.648, 1.329, 7.683], ["Al", 0.056, 0.004, 7.558], ["Nb", 0.029, 2.608, 8.698], ["Nb", 1.318, -0.016, 10.118], ["Nb", 3.913, 0.011, 10.047], ["Al", 2.611, 2.602, 10.168], ["Nb", 0.0, 2.594, 11.419], ["Nb", 2.662, 3.91, 12.708], ["Nb", 2.548, 1.304, 12.723], ["Al", 0.002, 0.005, 12.699], ["Nb", 0.013, 2.627, 13.972], ["Nb", 1.301, -0.05, 15.342], ["Nb", 3.884, 0.071, 15.267], ["Al", 2.592, 2.613, 15.305], ["Nb", -0.034, 2.599, 16.636], ["Nb", 2.638, 3.921, 17.887], ["Nb", 2.522, 1.314, 17.901], ["Al", -0.022, 0.015, 17.91], ["Nb", -0.016, 2.629, 19.19], ["Nb", 1.277, 0.008, 20.556], ["Nb", 3.873, 0.035, 20.496], ["Al", 2.579, 2.622, 20.441], ["Nb", -0.039, 2.617, 21.911], ["Nb", 2.551, 3.894, 22.927], ["Nb", 2.548, 1.35, 22.934], ["Al", -0.061, 0.016, 23.051]], "their_moments_muB": [-0.17, -0.16, 0.01, 0.04, 0.02, 0.02, 0.0, 0.0, 0.02, 0.03, 0.0, 0.0, 0.0, 0.0, 0.0, 0.0, -0.02, -0.02, 0.0, 0.0, -0.02, -0.02, 0.0, -0.04, 0.16, 0.17, -0.01]}, "notes_on_the_results": {"doubts": ["It has moments in r²SCAN, unlike the bulk in these runs. r²SCAN tends to overestimate a metal's moments, so they may be too large or spurious.", "The methods differ by over half on the largest moment, which is part of their spread."]}, "run_times": ["r²SCAN relaxation of a bulk crystal, in VASP, 4 runs (1 to 8 atoms): 12 to 96 s each on 16 vCPUs (AMD EPYC).", "r²SCAN bands of a bulk crystal, in VASP (8 atoms): 322 s on 32 vCPUs (AMD EPYC).", "PBEsol relaxation of a bulk crystal, in VASP, 4 runs (1 to 8 atoms): 6 to 52 s each on 16 vCPUs (AMD EPYC).", "PBEsol bands of a bulk crystal, in VASP (8 atoms): 122 s on 32 vCPUs (Intel Xeon).", "RPBE relaxation of a bulk crystal, in VASP, 4 runs (1 to 8 atoms): 6 to 53 s each on 16 vCPUs (AMD EPYC).", "RPBE bands of a bulk crystal, in VASP (8 atoms): 113 s on 32 vCPUs (AMD EPYC).", "PBEsol bands with spin–orbit coupling of a bulk crystal, in VASP (8 atoms): 656 s on 32 vCPUs (AMD EPYC).", "PBEsol relaxation of a film, in VASP, 2 runs (27 atoms): 1,191 to 1,935 s each on 32 vCPUs (AMD EPYC).", "r²SCAN relaxation of a film, in VASP, 2 runs (27 atoms): 5,755 to 7,763 s each on 32 vCPUs (Intel Xeon).", "r²SCAN single point of a film, in VASP, 3 runs (27 atoms): 3,652 to 9,496 s each on 32 vCPUs (AMD EPYC, Intel Xeon).", "r²SCAN bands of a film, in VASP (27 atoms): 18,067 s on 32 vCPUs (Intel Xeon).", "r²SCAN single point of a bulk crystal, in VASP, 2 runs (1 to 8 atoms): 20 to 197 s each on 16 vCPUs (AMD EPYC).", "PBEsol bands of a film, in VASP (27 atoms): 10,860 s on 32 vCPUs (AMD EPYC).", "PBEsol single point of a film, in VASP (27 atoms): 5,970 s on 32 vCPUs (AMD EPYC).", "PBEsol single point of a bulk crystal, in VASP, 2 runs (1 to 8 atoms): 5 to 129 s each on 16 vCPUs (AMD EPYC).", "RPBE bands of a film, in VASP (27 atoms): 9,647 s on 32 vCPUs (Intel Xeon).", "RPBE single point of a film, in VASP (27 atoms): 8,871 s on 32 vCPUs (AMD EPYC).", "RPBE single point of a bulk crystal, in VASP, 2 runs (1 to 8 atoms): 37 to 91 s each on 16 vCPUs (AMD EPYC).", "PBEsol bands with spin–orbit coupling of a film, in VASP (27 atoms): 9,172 s on 32 vCPUs (Intel Xeon)."]}